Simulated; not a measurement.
{"formula": "EuO", "space_group": "Fm-3m", "property": "the elastic constants, and the bulk, shear and Young's moduli", "method": {"name": "small strains, starting from the crystal as relaxed in AM05", "program": "VASP 6.6.1", "run_in": "AM05", "as_run": ["VASP strained the relaxed crystal, in AM05."], "in_general": "The cell is strained slightly along each independent direction, its atoms are relaxed, and the elastic constants are read from the stresses, in the ground state's own method and magnetic order. The moduli are Hill's means for a dense polycrystal at 0 K. They say how a perfect crystal gives at first, and nothing of when it yields or breaks. Our DFT code, VASP or ABINIT gives the forces and stresses, and our own scripts fit the constants to them. Outside our DFT code they also relax the atoms, and they correct VASP's stress for its cutoff.", "caveats": ["The ground state's runs didn't search the filling of the open d or f shell, so a state of lower energy, perhaps with a gap, may have been missed."]}, "notes": ["VASP strained the relaxed crystal, in AM05."], "structure": {"cell": {"a": 4.974}, "sites": [["Eu", "4a", 0, 0, 0], ["O", "4b", 0.5, 0.5, 0.5]], "relaxed_in": "AM05", "starting_structure": "a measured one from the Crystallography Open Database"}, "values": {"bulk_modulus_in_GPa": 108, "shear_modulus_in_GPa": 70, "Young's_modulus_in_GPa": 173}, "notes_on_the_results": {"notes": ["Elastic constants in GPa (atoms relaxed under strains of about 2%): C₁₁ = 229, C₁₂ = 47.7, C₄₄ = 58.9.", "A polycrystal, by Hill's mean: bulk modulus 108 GPa, shear modulus 70.0 GPa, Young's modulus 173 GPa, Poisson's ratio 0.23."]}, "run_times": {"this_calculation": ["The learned potential PET-OMat, finite-difference Hessian to precondition DFT's relaxation, 3 runs (2 atoms): 1 s each on 4 vCPUs (AMD EPYC), summing to 3 s.", "VASP, AM05 relaxation in a fixed cell for the elastic constants, 3 runs (2 atoms, 23×23×23 k-mesh, spin-polarised, 1 step): 53 s to 8.4 min each on 16 vCPUs, summing to 15 min.", "Together these used 4.0 vCPU-hours."]}}